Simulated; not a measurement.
{"formula": "GaVO4", "space_group": "Pnc2", "property": "infrared spectrum", "method": {"name": "r²SCAN, from the harmonic vibrations at Γ and the Born charges", "program": "dft", "known_error": "In our tests of r²SCAN on 200 measured infrared and Raman lines of 41 crystals, half of the frequencies were within 1.6% and nine in ten within 7%, soft ones worst, but no intensity was compared with a measurement."}, "notes": ["By symmetry, the optical modes are 8A2, seen in Raman spectra alone; and 7A1 + 9B1 + 9B2, seen in both Raman and infrared spectra.", "Only a few kinds of bond are examined in naming a mode's motion, so it may also stretch others.", "The lines are at their harmonic, transverse frequencies. Stability away from Γ wasn't calculated. Intensities are areas, averaged over directions and for a mole of the formula as it's written. A relative one has the largest as 100, and is null where symmetry forbids the line. Brackets give the direction of the field that is absorbed. Only the main shares of the kinetic energy are given.", "The remaining notes are on the crystal's structure and ground state.", "In our tests on thirteen oxides of pentavalent V, the gap in r²SCAN was from 13% narrower than the measured one to 30% wider, and more often wider."], "values": {"infrared_active_lines": 25, "strongest_line_cm-1": 475, "its_intensity_km_per_mol": 1573, "total_intensity_km_per_mol": 8700, "highest_polar_longitudinal_frequency_cm-1": 873, "lines": [{"frequency_cm-1": 138, "symmetry": "B1 (∥ a)", "relative_intensity": 11, "raman_active": true, "kinetic_energy": "Ga 77%, V 18%"}, {"frequency_cm-1": 185, "symmetry": "B2 (∥ b)", "relative_intensity": 27, "raman_active": true, "kinetic_energy": "Ga 62%, O 26%"}, {"frequency_cm-1": 189, "symmetry": "A1 (∥ c)", "relative_intensity": 4, "raman_active": true, "kinetic_energy": "Ga 55%, V 29%, O 16%"}, {"frequency_cm-1": 195, "symmetry": "B2 (∥ b)", "relative_intensity": 22, "raman_active": true, "kinetic_energy": "Ga 62%, O 30%"}, {"frequency_cm-1": 221, "symmetry": "B1 (∥ a)", "relative_intensity": 10, "raman_active": true, "kinetic_energy": "O 66%, V 24%", "motion": "shifts VO₄ groups"}, {"frequency_cm-1": 225, "symmetry": "B1 (∥ a)", "relative_intensity": 10, "raman_active": true, "kinetic_energy": "O 80%", "motion": "turns VO₄ groups"}, {"frequency_cm-1": 230, "symmetry": "A2", "relative_intensity": null, "raman_active": true, "kinetic_energy": "Ga 91%"}, {"frequency_cm-1": 294, "symmetry": "B2 (∥ b)", "relative_intensity": 2, "raman_active": true, "kinetic_energy": "V 43%, O 41%, Ga 16%", "motion": "shifts VO₄ groups"}, {"frequency_cm-1": 296, "symmetry": "A2", "relative_intensity": null, "raman_active": true, "kinetic_energy": "V 59%, O 34%", "motion": "shifts VO₄ groups"}, {"frequency_cm-1": 315, "symmetry": "A1 (∥ c)", "relative_intensity": 9, "raman_active": true, "kinetic_energy": "O 95%", "motion": "turns VO₄ groups"}, {"frequency_cm-1": 317, "symmetry": "B1 (∥ a)", "relative_intensity": 31, "raman_active": true, "kinetic_energy": "O 83%", "motion": "bends VO₄ groups"}, {"frequency_cm-1": 326, "symmetry": "B2 (∥ b)", "relative_intensity": 11, "raman_active": true, "kinetic_energy": "O 48%, V 45%", "motion": "bends VO₄ groups"}, {"frequency_cm-1": 347, "symmetry": "A2", "relative_intensity": null, "raman_active": true, "kinetic_energy": "O 91%"}, {"frequency_cm-1": 360, "symmetry": "B1 (∥ a)", "relative_intensity": 13, "raman_active": true, "kinetic_energy": "O 43%, Ga 32%, V 25%"}, {"frequency_cm-1": 373, "symmetry": "B2 (∥ b)", "relative_intensity": 0, "raman_active": true, "kinetic_energy": "O 67%, V 28%", "motion": "bends VO₄ groups"}, {"frequency_cm-1": 388, "symmetry": "A1 (∥ c)", "relative_intensity": 24, "raman_active": true, "kinetic_energy": "O 74%, V 26%", "motion": "bends VO₄ groups"}, {"frequency_cm-1": 399, "symmetry": "B1 (∥ a)", "relative_intensity": 0, "raman_active": true, "kinetic_energy": "O 95%", "motion": "stretches Ga–O"}, {"frequency_cm-1": 440, "symmetry": "A2", "relative_intensity": null, "raman_active": true, "kinetic_energy": "O 100%", "motion": "bends VO₄ groups"}, {"frequency_cm-1": 449, "symmetry": "B2 (∥ b)", "relative_intensity": 0, "raman_active": true, "kinetic_energy": "O 89%", "motion": "stretches Ga–O"}, {"frequency_cm-1": 453, "symmetry": "A1 (∥ c)", "relative_intensity": 9, "raman_active": true, "kinetic_energy": "O 99%", "motion": "bends VO₄ groups"}, {"frequency_cm-1": 460, "symmetry": "B1 (∥ a)", "relative_intensity": 4, "raman_active": true, "kinetic_energy": "O 61%, V 30%"}, {"frequency_cm-1": 468, "symmetry": "A2", "relative_intensity": null, "raman_active": true, "kinetic_energy": "O 96%", "motion": "bends VO₄ groups"}, {"frequency_cm-1": 475, "symmetry": "B2 (∥ b)", "relative_intensity": 100, "raman_active": true, "kinetic_energy": "O 80%, V 20%", "motion": "stretches V–O antisymmetrically"}, {"frequency_cm-1": 501, "symmetry": "A1 (∥ c)", "relative_intensity": 25, "raman_active": true, "kinetic_energy": "O 94%", "motion": "bends VO₄ groups"}, {"frequency_cm-1": 529, "symmetry": "B2 (∥ b)", "relative_intensity": 36, "raman_active": true, "kinetic_energy": "O 93%", "motion": "turns VO₄ groups"}, {"frequency_cm-1": 574, "symmetry": "B1 (∥ a)", "relative_intensity": 77, "raman_active": true, "kinetic_energy": "O 65%, V 31%", "motion": "stretches V–O antisymmetrically"}, {"frequency_cm-1": 575, "symmetry": "A2", "relative_intensity": null, "raman_active": true, "kinetic_energy": "O 97%", "motion": "bends VO₄ groups"}, {"frequency_cm-1": 619, "symmetry": "A1 (∥ c)", "relative_intensity": 36, "raman_active": true, "kinetic_energy": "O 91%", "motion": "stretches V–O antisymmetrically"}, {"frequency_cm-1": 655, "symmetry": "A2", "relative_intensity": null, "raman_active": true, "kinetic_energy": "O 87%", "motion": "stretches V–O"}, {"frequency_cm-1": 676, "symmetry": "B2 (∥ b)", "relative_intensity": 48, "raman_active": true, "kinetic_energy": "O 92%", "motion": "stretches V–O antisymmetrically"}, {"frequency_cm-1": 767, "symmetry": "A1 (∥ c)", "relative_intensity": 26, "raman_active": true, "kinetic_energy": "O 97%", "motion": "stretches V–O symmetrically"}, {"frequency_cm-1": 798, "symmetry": "B1 (∥ a)", "relative_intensity": 15, "raman_active": true, "kinetic_energy": "O 68%, V 32%", "motion": "stretches V–O antisymmetrically"}, {"frequency_cm-1": 887, "symmetry": "A2", "relative_intensity": null, "raman_active": true, "kinetic_energy": "O 90%", "motion": "stretches V–O"}]}, "structure": {"cell": {"a": 4.766, "b": 4.408, "c": 5.573}, "sites": [["Ga", "2a", 0, 0, 0], ["V", "2b", 0.5, 0, 0.3549], ["O", "4c", 0.1861, 0.2186, 0.2766], ["O", "4c", 0.3393, 0.7435, 0.5409]], "relaxed_in": "r²SCAN", "starting_structure": "a calculated one from the Alexandria database"}, "ground_state": {"method": "r²SCAN", "program": "dft", "energy_above_hull_meV_per_atom": 43, "magnetic_order": "none"}, "notes_on_the_results": {"notes": ["The Born charges, as means over directions and each element's atoms, are 4.03 for Ga, 5.72 for V and −2.44 for O. A line's dipole needn't follow from the mean Born charges, since their principal values run from 3.29 to 4.94 for Ga and from −4.93 to −0.99 for O.", "The remaining notes are on the crystal's structure and ground state.", "The crystal lies 43 meV per atom above another structure of this formula, one built by analogy with a form of InVO₄, in space group Cmcm."]}, "run_times": {"this_property": ["r²SCAN DFPT Γ-point phonons, permittivity and Born charges with their ground state (12 atoms, 120 k-points, further k-points of its own for the field's response): 42 s on 16 vCPUs (Intel Xeon)."]}}